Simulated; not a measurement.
{"formula": "PdRu2O6", "space_group": "P321", "property": "electric field gradients and quadrupole couplings", "method": {"name": "r²SCAN", "program": "dft", "known_error": "In our tests on 74 crystals, none a known magnet or with a U, 83 quadrupole couplings lay typically 10% from the measured ones, but small ones can be far off, and in four salts with nearly degenerate d orbitals Fe's Mössbauer splittings were mostly 1.6 to 3 times too large."}, "notes": ["The gradients are for atoms at rest. Vzz is the tensor's principal value of largest size. A coupling is the size of eQVzz/h, for the isotope's tabulated quadrupole moment Q (Stone, IAEA, INDC(NDS)-0833, 2021). A site's number counts its element's sites in the structure's order.", "The gradients are those of the magnetic state, whose order, uneven filling of the orbitals or slight distortion can give a site a gradient or an asymmetry that the structure's symmetry forbids. Where it makes a site's atoms differ, the largest is given. An NQR line leaves out the hyperfine field of that order, which would split it.", "The remaining notes are on the crystal's structure and ground state.", "Without a U, r²SCAN can turn an insulating oxide or halide with moments into a metal.", "r²SCAN can give a metal moments that are too large, or that the real one lacks, and can choose the wrong order."], "caution": "Some of these results are doubtful; see the notes after them.", "structure": {"cell": {"a": 8.636, "c": 4.338}, "sites": [["Pd", "1a", 0, 0, 0], ["Pd", "2d", "1/3", "2/3", 0.4955], ["Ru", "3e", 0.3514, 0, 0], ["Ru", "3f", 0.6867, 0, 0.5], ["O", "6g", 0.1058, 0.5697, 0.2474], ["O", "6g", 0.1067, 0.2287, 0.2412], ["O", "6g", 0.2124, 0.4373, 0.7412]], "relaxed_in": "r²SCAN", "starting_structure": "a calculated one from the Alexandria database"}, "values": {"sites": {"Pd1": {"Vzz_1e21_V_per_m2": null}, "Pd2": {"Vzz_1e21_V_per_m2": null}, "Ru1": {"Vzz_1e21_V_per_m2": 9.32, "asymmetry": 0.38, "isotope": "101Ru", "quadrupole_coupling_size_MHz": 104, "highest_NQR_line_MHz": 30.3}, "Ru2": {"Vzz_1e21_V_per_m2": 8.66, "asymmetry": 0.53, "isotope": "101Ru", "quadrupole_coupling_size_MHz": 96.4, "highest_NQR_line_MHz": 27.5}, "O1": {"Vzz_1e21_V_per_m2": -9.83, "asymmetry": 0.52, "Vzz_axis": "at 78° to its shortest bond (to Ru)", "isotope": "17O", "quadrupole_coupling_size_MHz": 6.09, "highest_NQR_line_MHz": 1.74}, "O2": {"Vzz_1e21_V_per_m2": -9.6, "asymmetry": 0.4, "Vzz_axis": "at 82° to its shortest bond (to Ru)", "isotope": "17O", "quadrupole_coupling_size_MHz": 5.95, "highest_NQR_line_MHz": 1.73}, "O3": {"Vzz_1e21_V_per_m2": -10.3, "asymmetry": 0.5, "Vzz_axis": "at 82° to its shortest bond (to Ru)", "isotope": "17O", "quadrupole_coupling_size_MHz": 6.37, "highest_NQR_line_MHz": 1.83}}}, "ground_state": {"method": "r²SCAN", "program": "dft", "energy_above_hull_meV_per_atom": 38, "magnetic_order": "ferrimagnetic"}, "notes_on_the_results": {"notes": ["In 10²¹ V/m², Vzz comes out as −1.05 (asymmetry 0.00) at Pd1 and −0.33 (asymmetry 0.00) at Pd2. That isn't given as a value, since it's what is left of large parts that cancel, on which our codes have disagreed.", "By Löwdin's projections, O1's p orbital along the axis of Vzz holds 1.75 electrons, and the two across it 1.54 each on average; O2's p orbital along the axis of Vzz holds 1.75 electrons, and the two across it 1.55 each on average; O3's p orbital along the axis of Vzz holds 1.76 electrons, and the two across it 1.54 each on average. These counts move charge from anions to cations, so they compare only between sites with like neighbours, and to about 0.03 electron. In our tests such counts followed large changes of a gradient, but not always those of about 10%.", "At Ru1 and Ru2, a coarser mesh of k-points may change the gradient by up to a quarter, or by 0.04 × 10²¹ V/m² where it is small.", "The remaining notes are on the crystal's structure and ground state.", "Its opposed Ru moments are equal, as in an antiferromagnet, and it counts as ferrimagnetic only because no symmetry relates their sites.", "The ground state leaves out spin–orbit coupling, which is strong on Ru, and can change or remove the moments, and with them the order and any gap."]}, "run_times": {"this_property": ["r²SCAN single point with electric field gradients, 2 runs (27 atoms, spin-polarised): 2.0 min (250 k-points) and 2.5 min (360 k-points) on 16 vCPUs (Intel Xeon).", "r²SCAN single point (27 atoms, 360 k-points, spin-polarised): 3.0 min on 16 vCPUs (Intel Xeon).", "Together these used 2.0 vCPU-hours."]}}